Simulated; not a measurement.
{"formula": "Tl2FeCl4", "space_group": "P2_1", "property": "orbital make-up of the electronic states", "method": {"name": "r²SCAN+U+rVV10 (U = 2.5 eV on Fe), with Löwdin's projections of the states", "program": "our DFT code", "known_error": "In our tests on eleven compounds of Cr to Ni, VASP's U, which acts on other orbitals than our DFT code's, gave the d states 1 to 9 points more of the valence edge, in one made the lowest empty state another band's, and moved the d states' centre up by up to 0.4 eV and the anion's p down by up to 0.6 in the five where those were compared, while another choice of orbitals often changes a share by 10 to 60% of itself."}, "notes": ["Our DFT code projects the states on free atoms' orbitals, made orthogonal by Löwdin's method, and our own script averages over energy, so counts and shares are approximate.", "A shell's centre is the mean energy of the middle 80% of its filled states, over all its element's atoms, and its marks are the means around their 10% and 90% points. Its count includes its share of the bonds, so a formally empty shell has one too.", "Energies are from the valence-band top, and states are counted down to −12 eV, or −17 for Tl 6s, Tl 6p and Cl 3p. A shell may have gaps between its marks, so its centre is a mean and needn't be a level. Weight in a distant band can pull a mark far out, and the centre too.", "The U lowers the filled states of the shell that it acts on and raises the empty ones, so these figures depend on its size.", "The shares of the highest filled and the lowest empty state are means over any states that are degenerate with them. Those within 0.3 eV can differ, since a flatter band nearby can outweigh that state.", "The rest of the states lies in shells that aren't named, such as most elements' outer s, or in no orbital, as between the atoms. Most metals' empty p shells aren't projected on, so their neighbours' counts and shares take in part of that weight.", "These states are calculated without spin–orbit coupling, which would split Tl 6p.", "The remaining notes are on the crystal's structure and ground state.", "In our tests on five chlorides and bromides, the gap in r²SCAN with a U was up to 1.5 eV too narrow.", "With spin–orbit coupling a gap in r²SCAN+U+rVV10 is usually too narrow, so it needn't be nearer the real one than the gap without.", "r²SCAN+U+rVV10 can choose the wrong magnetic order, or give one to a crystal that really has none.", "With a U, an order of the d orbitals can distort a crystal far more than it really does."], "caution": "The crystal's structure or ground state is in some doubt; see the notes after the results.", "structure": {"cell": {"a": 6.639, "b": 6.972, "c": 9.159, "beta": 110.85}, "sites": [["Tl", "2a", 0.1829, 0, 0.0286], ["Tl", "2a", 0.3033, 0.9979, 0.5846], ["Fe", "2a", 0.2086, 0.4884, 0.7811], ["Cl", "2a", 0.0182, 0.2512, 0.2873], ["Cl", "2a", 0.0344, 0.7369, 0.2882], ["Cl", "2a", 0.3768, 0.4577, 0.0496], ["Cl", "2a", 0.4368, 0.5056, 0.6449]], "relaxed_in": "r²SCAN+U+rVV10 (U = 2.5 eV on Fe)", "starting_structure": "a calculated one from the Alexandria database"}, "values": {"filled_shells": {"Tl 6s": {"electrons_per_atom": 1.9, "centre_eV": -3.78, "lower_mark_eV": -5.5, "upper_mark_eV": -1.2}, "Tl 6p": {"electrons_per_atom": 0.7, "centre_eV": null, "lower_mark_eV": null, "upper_mark_eV": -2.0}, "Fe 3d": {"electrons_per_atom": 6.2, "centre_eV": -3.67, "lower_mark_eV": -5.4, "upper_mark_eV": -0.5}, "Cl 3p": {"electrons_per_atom": 5.5, "centre_eV": -2.68, "lower_mark_eV": -4.7, "upper_mark_eV": -1.4}}, "shares_within_0.3_eV_of_the_valence_band_top_percent": {"Fe 3d": 74, "Cl 3p": 22, "Tl 6s": 1, "Tl 6p": 1, "the rest": 1}, "shares_within_0.3_eV_of_the_conduction_band_bottom_percent": {"Fe 3d": 79, "Tl 6p": 10, "Cl 3p": 7, "the rest": 5}, "shares_of_the_highest_filled_state_percent": {"Fe 3d": 72, "Cl 3p": 25, "Tl 6s": 1, "Tl 6p": 1, "the rest": 1}, "shares_of_the_lowest_empty_state_percent": {"Fe 3d": 85, "Tl 6p": 7, "Cl 3p": 5, "the rest": 4}}, "ground_state": {"method": "r²SCAN+U+rVV10", "program": "our DFT code", "energy_above_hull_meV_per_atom": 51, "magnetic_order": "antiferromagnetic"}, "notes_on_the_results": {"notes": ["Part of Tl 6p lies far down, among the s bands, which pull its lower mark down to −15.1 eV, and can pull its centre too, which comes out at −5.45 eV, so neither is given as a value.", "The remaining notes are on the crystal's structure and ground state.", "The crystal's relaxation began in space group P2_1/m with 14 atoms in the primitive cell, and didn't keep that symmetry.", "The electrons with a U may settle in several states, and this is the lowest that a search found in this cell."]}, "run_times": {"this_property": ["Our DFT code, r²SCAN+U+rVV10 single point with density of states (14 atoms, 48 k-points, 504-point k-mesh for the density of states, spin-polarised): 5.5 min on 16 vCPUs (Intel Xeon)."]}}